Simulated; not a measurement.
{"formula": "WMo2S6", "space_group": "P3m1", "property": "Bader charges", "method": {"name": "r²SCAN+rVV10, with Bader's analysis of the density", "program": "our DFT code", "known_error": "In our tests on over 100 crystals, our DFT code's and VASP's mean charges of an element differed by 0.01 e in the median, and by about 0.3 e at most, in perchlorates, where our DFT code's match a calculation with all the electrons."}, "notes": ["Sites are numbered by element in the order of the structure's list, and are given only where an element's atoms differ by 0.05 e or more.", "A Bader charge is not an oxidation state: in a salt it's usually smaller, and in an alloy it also counts how the atoms share the space.", "Our own script averages the atoms' charges, and gives any maximum of the density on a bond between two like atoms of a non-metal or metalloid to those atoms.", "The values leave out spin–orbit coupling."], "caution": "The crystal's structure or ground state is in some doubt; see the notes after the results.", "values": {"mean_charges_e": {"W": 1.46, "Mo": 1.31, "S": -0.68}, "charges_of_unlike_sites_e": {"S1": -0.66, "S2": -0.66, "S3": -0.73, "S4": -0.66, "S5": -0.66, "S6": -0.73}, "mean_basin_volumes_Å3": {"W": 12.7, "Mo": 12.4, "S": 21.7}}, "structure": {"cell": {"a": 3.171, "c": 19.266}, "sites": [["W", "1a", 0, 0, 0], ["Mo", "1a", 0, 0, 0.3538], ["Mo", "1b", "1/3", "2/3", 0.6765], ["S", "1a", 0, 0, 0.5958], ["S", "1a", 0, 0, 0.7573], ["S", "1b", "1/3", "2/3", 0.0811], ["S", "1b", "1/3", "2/3", 0.273], ["S", "1b", "1/3", "2/3", 0.4346], ["S", "1b", "1/3", "2/3", 0.9189]], "relaxed_in": "r²SCAN+rVV10", "starting_structure": "a calculated one from the Alexandria database"}, "ground_state": {"method": "r²SCAN+rVV10", "program": "our DFT code", "energy_above_hull_meV_per_atom": 8, "magnetic_order": "none"}, "notes_on_the_results": {"notes": ["The remaining notes are on the crystal's structure and ground state.", "At its size, the gap in r²SCAN+rVV10 is typically 20 to 40% too narrow, by our tests, and can be under half the real one."]}, "run_times": {"this_property": ["Our DFT code, r²SCAN+rVV10 single point with Bader charges (9 atoms, 288 k-points): 30 s on 4 vCPUs (AMD EPYC)."]}}